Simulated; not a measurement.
{"formula": "NiSi64", "space_group": "R-3m", "property": "orbital make-up of the electronic states", "method": {"name": "r²SCAN, with Löwdin's projections of the states", "program": "our DFT code", "known_error": "In our tests on 61 crystals, our DFT code and VASP agreed within 0.05 eV on a centre and 1 point on a share nine times in ten, but another choice of orbitals often changes a share by 10 to 60% of itself, and typically moves a centre by 0.1 eV, or by 0.3 for an early metal's d and 0.7 for a metal's p."}, "notes": ["Our DFT code projects the states on free atoms' orbitals, made orthogonal by Löwdin's method, and our own script averages over energy, so counts and shares are approximate.", "A shell's centre is the mean energy of the middle 80% of its filled states, over all its element's atoms, and its marks are the means around their 10% and 90% points. Its count includes its share of the bonds, so a formally empty shell has one too.", "Energies are from the valence-band top, and states are counted down to −12 eV, or −17 for Si 3p. A shell may have gaps between its marks, so its centre is a mean and needn't be a level. Weight in a distant band can pull a mark far out, and the centre too.", "The shares of the highest filled and the lowest empty state are means over any states that are degenerate with them. Those within 0.3 eV can differ, since a flatter band nearby can outweigh that state.", "The remaining notes are on the crystal's structure and ground state.", "In an intermetallic compound, boride, carbide or silicide of a transition metal, the gap in r²SCAN can be too wide as well as too narrow."], "caution": "Some of these results are doubtful; see the notes after them.", "values": {"filled_shells": {"Ni 3d": {"electrons_per_atom": 9.1, "centre_eV": -1.8, "lower_mark_eV": -4.1, "upper_mark_eV": -0.7}, "Si 3p": {"electrons_per_atom": 2.8, "centre_eV": -3.88, "lower_mark_eV": -8.7, "upper_mark_eV": -1.4}}, "shares_within_0.3_eV_of_the_valence_band_top_percent": {"Si 3p": 81, "Ni 3d": 14, "the rest": 5}, "shares_within_0.3_eV_of_the_conduction_band_bottom_percent": {"Si 3p": 54, "Ni 3d": 1, "the rest": 46}, "shares_of_the_highest_filled_state_percent": {"Si 3p": 86, "Ni 3d": 8, "the rest": 6}, "shares_of_the_lowest_empty_state_percent": {"Si 3p": 49, "the rest": 51}}, "structure": {"cell": {"a": 15.41, "c": 18.908}, "sites": [["Ni", "3a", 0, 0, 0], ["Si", "6c", 0, 0, 0.1865], ["Si", "6c", 0, 0, 0.3116], ["Si", "18h", 0.0832, 0.9168, 0.3539], ["Si", "18h", 0.0832, 0.9168, 0.4788], ["Si", "18h", 0.0839, 0.9161, 0.8535], ["Si", "18h", 0.0852, 0.9148, 0.978], ["Si", "18h", 0.1664, 0.8336, 0.6439], ["Si", "18h", 0.1665, 0.8335, 0.1473], ["Si", "36i", 0.0003, 0.2502, 0.687], ["Si", "36i", 0.0004, 0.2505, 0.8117]], "relaxed_in": "r²SCAN", "starting_structure": "a calculated one from the Open Quantum Materials Database"}, "ground_state": {"method": "r²SCAN", "program": "our DFT code", "energy_above_hull_meV_per_atom": 28, "magnetic_order": "none"}, "notes_on_the_results": {"notes": ["The rest of the states lies in shells that aren't named, such as most elements' outer s, or in no orbital, as between the atoms. At the conduction-band bottom it is so large that the named shells are a poor description. Most metals' empty p shells aren't projected on, so their neighbours' counts and shares take in part of that weight."]}, "run_times": {"this_property": ["Our DFT code, r²SCAN single point with density of states (65 atoms, 3×3×3 k-mesh, 5×5×5 k-mesh for the density of states): 89 s on 16 vCPUs (AMD EPYC)."]}}